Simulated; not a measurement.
{"formula": "Pd2Al5", "space_group": "C2/c", "property": "optical response and colour of a metal", "method": {"name": "r²SCAN", "program": "dft", "known_error": "In our tests on 21 metals, its reflectance near 633 nm missed the measured one by 4 percentage points in the median, but by 19 to 28 in copper, TiN and AuAl₂, and in an earlier test by 38 in VN."}, "notes": ["The spectrum is that of independent particles, without local fields or spin–orbit coupling. The free electrons' damping isn't calculated, but taken as 0.1 eV. The transitions between bands are smeared by 0.1 eV, and their lifetimes, which would smooth peaks and dips, are left out.", "A reflectance is a flat surface's at normal incidence, and the colour is that of its mirror reflection in daylight. They and ε are means over polarisations. The film is free-standing and has that mean ε, and the sunlight is AM1.5G. The sphere is far smaller than the wavelength, and a value for a range is a mean over photon energy. The dip is the lowest clear local minimum from 390 to 750 nm, and its place is only rough.", "The lowest plasmon is taken as the first energy at which ε₁ rises through zero with an ε₂ under 2, or under 5 if that zero is sharp. The strongest peak of energy loss can lie far higher. Over 8 eV ε₁ often grazes zero, so the plasmon can be many eV wide, and another zero could have counted. Its energy hasn't been tested against measurement."], "structure": {"cell": {"a": 14.249, "b": 4.552, "c": 7.069, "beta": 104.3}, "sites": [["Pd", "8f", 0.1203, 0.1862, 0.0981], ["Al", "4e", 0, 0.8402, 0.25], ["Al", "8f", 0.0744, 0.3254, 0.4281], ["Al", "8f", 0.1979, 0.2813, 0.7972]], "relaxed_in": "r²SCAN", "starting_structure": "a calculated one from the Alexandria database"}, "values": {"unscreened_plasma_energy_of_free_electrons_eV": 4.49, "least_unscreened_plasma_energy_over_polarisations_eV": 3.91, "polarisation_of_plasmon_and_onset": "in the direction in which the crystal conducts best", "lowest_plasmon_eV": 16.67, "interband_onset_eV": null, "reflectance_percent": {"450 nm": 60, "550 nm": 57, "633 nm": 58, "650 nm": 58}, "permittivity_at_633_nm": {"ε1": 1.0, "ε2": 27}, "dip_in_reflectance": {"wavelength_nm": 570, "reflectance_percent": 57}, "interband_ε2": {"0.5 eV": 40, "0.75 eV": 31, "1 eV": 34, "1.25 eV": 29, "1.5 eV": 31, "2 eV": 26, "3 eV": 20, "5 eV": 6.1}, "colour_CIELAB": {"L*": 81, "a*": 1, "b*": -2, "C*": 2}, "sunlight_absorbed_by_an_opaque_piece_percent": 40, "daylight_through_a_10_nm_film_percent": 17, "width_of_hyperbolic_range_eV": 0.0, "absorption_of_a_small_sphere_in_water_um2_per_um3": {"400 to 700 nm": 11, "700 to 1350 nm": 4.4}, "mean_interband_ε2_from_800_to_2500_nm": 32}, "ground_state": {"method": "r²SCAN", "program": "dft", "energy_above_hull_meV_per_atom": 43, "magnetic_order": "none"}, "notes_on_the_results": {"notes": ["The free electrons' plasma energy is 4.49 eV (4.9 at 4° from a, 4.6 along b and 3.9 nearly perpendicular to the ab plane). The plasmon is given for light polarised in the direction in which the crystal conducts best. That polarisation's ε₁ first rises through zero at 1.08 eV, but with an ε₂ of 30 that is too damped to count as a plasmon. The lowest zero that is sharp, or has little loss, is the plasmon at 16.67 eV.", "For light polarised in the direction in which the crystal conducts best, the ε₂ of the transitions between bands is already over 1 at 0.3 eV, the lowest energy that is looked at, so no onset is given. A clear window, in which it stays under 1 just above the plasmon, is looked for only where the plasmon lies under 5 eV.", "At 633 nm, by axis, ε is −3.4 + 28i at 33° from c, 1.3 + 28i along b and 5.2 + 25i at 19° from a. Depending on the polarisation, the reflectance runs from 55 to 61%, a contrast of 6 points.", "The absorption of a small sphere of it in water has no strong, clear peak between 0.5 and 5 eV, but rises to 88 μm² per μm³ by 5 eV. The sphere's plasmon needs ε₁ near −3.5 and a small ε₂.", "From 1.60 eV to 2.38 eV, ε₁ is negative for one polarisation and positive for another, and that is the widest of several such stretches. But to count as hyperbolic it has to be larger in size than ε₂ in both, and no such range is 0.05 eV wide. Within that stretch it comes nearest at 2.00 eV, where ε is −3.4 + 27i at 34° from c and 5.1 + 26i at 19° from a."]}, "run_times": {"this_property": ["r²SCAN single point with independent-particle optics (14 atoms, 270 k-points, 139 bands, k·p interpolation between the k-points): 39 s on 16 vCPUs (AMD EPYC)."]}}